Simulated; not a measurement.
{"formula": "Y8RhCu2", "space_group": "C2/m", "property": "Bader charges", "method": {"name": "r²SCAN, with Bader's analysis of the density", "program": "our DFT code", "known_error": "In our tests on over 100 crystals, our DFT code's and VASP's mean charges of an element differed by 0.01 e in the median, and by about 0.3 e at most, in perchlorates, where our DFT code's match a calculation with all the electrons."}, "notes": ["Sites are numbered by element in the order of the structure's list, and are given only where an element's atoms differ by 0.05 e or more.", "A Bader charge is not an oxidation state: in a salt it's usually smaller, and in an alloy it also counts how the atoms share the space.", "Our own script averages the atoms' charges, and gives any maximum of the density on a bond between two like atoms of a non-metal or metalloid to those atoms.", "Electrons between the atoms, as in an electride, count as an atom's unless the density has a maximum there."], "caution": "The crystal's structure or ground state is in some doubt; see the notes after the results.", "structure": {"cell": {"a": 17.381, "b": 5.133, "c": 6.675, "beta": 107.05}, "sites": [["Y", "4i", 0.0896, 0, 0.4392], ["Y", "4i", 0.168, 0, 0.9777], ["Y", "4i", 0.3017, 0, 0.6723], ["Y", "4i", 0.4657, 0, 0.2063], ["Rh", "2a", 0, 0, 0], ["Cu", "4i", 0.3155, 0, 0.275]], "relaxed_in": "r²SCAN", "starting_structure": "a calculated one from the Alexandria database"}, "values": {"mean_charges_e": {"Y": 1.08, "Rh": -3.39, "Cu": -2.63}, "charges_of_unlike_sites_e": {"Y1": 0.81, "Y2": 1.28, "Y3": 1.07, "Y4": 1.16}, "mean_basin_volumes_Å3": {"Y": 21.4, "Rh": 43.1, "Cu": 35.3}}, "ground_state": {"method": "r²SCAN", "program": "our DFT code", "energy_above_hull_meV_per_atom": 42, "magnetic_order": "ferromagnetic", "kind_of_order_is_decided_in_this_method": false}, "notes_on_the_results": {"notes": ["The remaining notes are on the crystal's structure and ground state.", "The magnetic order is undecided, since a rougher run with opposed spins, which are slight within the atomic spheres, ended near or below parallel spins and wasn't followed up. DFT often gives a metal weak moments that the real one lacks, so this one's may not be real."]}, "run_times": {"this_property": ["Our DFT code, r²SCAN single point with Bader charges (11 atoms, 320 k-points, spin-polarised): 2.4 min on 16 vCPUs (Intel Xeon)."]}}